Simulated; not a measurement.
{"formula": "SrRhF6", "space_group": "Fm-3m", "property": "refractive index and optical absorption", "method": {"name": "r²SCAN by independent particles, moved to HSE06's gap, without excitons, local fields, phonons or spin–orbit coupling", "program": "dft", "known_error": "We have no test on magnets, and in our tests on 54 other crystals with direct gaps over 1.2 eV, it missed the refractive index measured below the gap by 3% on average."}, "notes": ["The onsets share the error of HSE06's gap. In our one test on a magnet of a 4d or 5d metal HSE06's gap was about 2 eV wider than the measured one, and in 44 magnetic insulators of 3d metals it missed by 0.7 eV on average.", "The remaining notes are on the crystal's structure and ground state.", "r²SCAN can choose the wrong magnetic order, or give one to a crystal that really has none."], "caution": "Some of these results are doubtful; see the notes after them.", "values": {"refractive_index_at_long_wavelengths": 1.48, "electronic_permittivity": 2.19, "refractive_index_at_589_nm": 1.5, "abbe_number": null, "onset_of_direct_absorption_at_1_per_μm_eV": 3.55, "onset_above_band_gap_eV": 1.21, "onset_of_direct_absorption_at_10_per_μm_eV": 3.59, "direct_absorption_at_589_nm_per_μm": 0, "efficiency_of_an_ideal_solar_cell_0.5_μm_thick_by_direct_absorption_percent": 0.9}, "structure": {"cell": {"a": 8.626}, "sites": [["Sr", "4a", 0, 0, 0], ["Rh", "4b", 0.5, 0.5, 0.5], ["F", "24e", 0.2784, 0, 0]], "relaxed_in": "r²SCAN", "starting_structure": "a calculated one from the Alexandria database"}, "ground_state": {"method": "r²SCAN", "program": "dft", "energy_above_hull_meV_per_atom": 53, "magnetic_order": "antiferromagnetic"}, "notes_on_the_results": {"notes": ["Every transition is moved up by 1.84 eV, which makes the least direct gap 2.34 eV, as in HSE06. That is also its band gap.", "The transition across r²SCAN's least direct gap is forbidden or nearly so: its Kane energy 2|p|²/m is under 0.01 eV. No transition at that point up to 3.0 eV higher has a mean Kane energy of 1 eV.", "Direct absorption that is under 1 per μm, but can still matter in a thick piece, begins at the least direct gap of 2.34 eV.", "Some polarisation reaches 1 per μm at 3.54 eV, but from 3.66 to 4.96 eV none does, and only at 7.29 eV do they all. In between, the strongest absorption falls back to 0.00 per μm, at 3.76 eV.", "Up to 9 eV, the mean ε₂, smoothed by 0.1 eV, has peaks of 0.21 at 3.6 eV, 3.5 at 5.5 eV and 2.7 at 8.1 eV.", "The mean index rises by 0.0135 from 656 to 486 nm, for an Abbe number of 37.2, which doesn't count, since the crystal absorbs at or near those wavelengths.", "Sunlight (AM1.5G) offers 8.3 mA/cm² above the band gap of 2.34 eV, of which a film 500 nm thick on a mirror, with no reflection at its front, absorbs 0.5. With only the radiative loss of a perfect absorber with that gap, a film's efficiency would be 0.9%. That is as uncertain as the absorption near the edge.", "The shift exceeds the gap that it corrects, so the strength of the absorption near the edge is uncertain. Where that absorption is strong, the index is uncertain too, even at long wavelengths. In a magnet one shift for all transitions is crude, and those within an ion's own shell, which colour many such crystals, are missing. Its magnetic order, with its orbitals, has less symmetry than the given structure, and so adds to any difference between polarisations. Domains, or warmth, would average that part out.", "The order of its spins splits polarisations that the given structure makes alike, so the spread of the onsets is unsure, and the birefringence may owe something to that order.", "A weaker band lies below the main absorption, and the onset at 1 per μm may be either's.", "The remaining notes are on the crystal's structure and ground state.", "The crystal lies 53 meV per atom above another structure of this formula, one built by analogy with a form of BaIrF₆, in space group R-3.", "Another structure of this formula, one from the Materials Project in space group R-3m, lies 47 meV per atom below the crystal.", "A distortion to a lower symmetry shifts atoms by up to 0.04 Å, which is averaged out in the structure that is given.", "Without a U, the gap in r²SCAN of a compound with moments on an open d shell can be several times too narrow.", "The ground state leaves out spin–orbit coupling, which is strong on Rh, and can change or remove the moments, and with them the order and any gap."]}, "run_times": {"this_property": ["HSE06 single point with band energies (16 atoms, 32 k-points, bands at 5 k-points, spin-polarised): 37 s on 16 vCPUs (AMD EPYC).", "r²SCAN single point with independent-particle optics (16 atoms, 108 k-points, 151 bands, k·p interpolation between the k-points, spin-polarised): 37 s on 16 vCPUs (AMD EPYC).", "r²SCAN single point with independent-particle optics (16 atoms, 108 k-points, 1 k-point for the optics, 43 empty bands, spin-polarised): 23 s on 16 vCPUs (AMD EPYC).", "Together these used 26 vCPU-minutes."]}}